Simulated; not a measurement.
{"series": "Loss of Cl from M(SiH3)Cl3 as a radical, in the gas", "what_changes": "the central atom, M", "about": "These values are gathered from the members' own records, and the series may have further members that aren't given here. A pair of members is compared in the methods that have both. The methods disagree on it if two put it in opposite orders, each by more than any stated margin, and it's otherwise too close to tell if one is within that margin. Signs are counted likewise. A percentage is null where the mean size is within the margin. Agreement between methods doesn't show that they're right.", "quantities": [{"quantity": "the reaction's enthalpy at 298 K, in kJ/mol", "methods_and_checks": [{"for": ["Ti(SiH3)Cl3", "Zr(SiH3)Cl3", "Hf(SiH3)Cl3"], "about": "Single points, in Gaussian bases, on PBE0-D3(BJ) structures, with shared vibrational and spin–orbit terms. CCSD(T) is in a triple-zeta basis, with MP2's correction to quadruple zeta. A member may never have been made. The check that follows covers only the members that are marked as within it. On 30 measured transition metals' bond enthalpies (nearly all to F, Cl or methyl, and none of them to Zr or Hf), ωB97M-V is off by a mean of 18 kJ/mol (4.8%), and passes the marks that were set beforehand."}, {"for": ["Si(SiH3)Cl3", "Ge(SiH3)Cl3", "Sn(SiH3)Cl3"], "about": "Single points, in Gaussian bases, on PBE0-D3(BJ) structures, with shared vibrational and spin–orbit terms. CCSD(T) is in a triple-zeta basis, with MP2's correction to quadruple zeta. A member may never have been made. The check that follows covers only the members that are marked as within it. On 36 measured main-group bond enthalpies (nearly all to H, halogens or alkyls, and none of them to Ga or In), ωB97M-V is off by a mean of 10 kJ/mol (3.1%), and passes the marks that were set beforehand."}], "members": [{"member": "Ti(SiH3)Cl3", "note": "It's within the check.", "ωB97M-V": 403.3, "PBE0-D3(BJ)": 412.4, "r²SCAN-D4": 443.3, "ωB97M(2)": 425.8, "CCSD(T)": 424.4}, {"member": "Zr(SiH3)Cl3", "ωB97M-V": 496.9, "PBE0-D3(BJ)": 496.2, "r²SCAN-D4": 504.0, "ωB97M(2)": 499.2, "CCSD(T)": 495.3}, {"member": "Hf(SiH3)Cl3", "ωB97M-V": 523.9, "PBE0-D3(BJ)": 520.5, "r²SCAN-D4": 527.3, "ωB97M(2)": 526.9, "CCSD(T)": 523.7}, {"member": "Si(SiH3)Cl3", "note": "It's within the check.", "ωB97M-V": 453.7, "PBE0-D3(BJ)": 438.0, "r²SCAN-D4": 437.3, "ωB97M(2)": 451.0, "CCSD(T)": 444.4}, {"member": "Ge(SiH3)Cl3", "note": "It's within the check.", "ωB97M-V": 376.3, "PBE0-D3(BJ)": 372.1, "r²SCAN-D4": 369.9, "ωB97M(2)": 382.4, "CCSD(T)": 376.7}, {"member": "Sn(SiH3)Cl3", "note": "It's within the check.", "ωB97M-V": 363.3, "PBE0-D3(BJ)": 356.0, "r²SCAN-D4": 354.6, "ωB97M(2)": 365.7, "CCSD(T)": 357.9}], "agreement": {"margin": 4.0, "all methods": {"on_each_member's_sign": {"agree": 6, "disagree": 0}, "on_each_pair's_order": {"agree": 14, "disagree": 1}}, "PBE0-D3(BJ) against ωB97M-V": {"on_each_member's_sign": {"agree": 6, "disagree": 0}, "on_each_pair's_order": {"agree": 15, "disagree": 0}, "mean_difference": -3.7, "mean_absolute_difference_as_percent_of_the_mean_size": 1.5, "mean_absolute_difference_in_changes_between_members_as_percent_of_their_mean_size": 11.9}, "r²SCAN-D4 against ωB97M-V": {"on_each_member's_sign": {"agree": 6, "disagree": 0}, "on_each_pair's_order": {"agree": 14, "disagree": 1}, "mean_difference": 3.17, "mean_absolute_difference_as_percent_of_the_mean_size": 3.1, "mean_absolute_difference_in_changes_between_members_as_percent_of_their_mean_size": 27.9}, "ωB97M(2) against ωB97M-V": {"on_each_member's_sign": {"agree": 6, "disagree": 0}, "on_each_pair's_order": {"agree": 15, "disagree": 0}, "mean_difference": 5.6, "mean_absolute_difference_as_percent_of_the_mean_size": 1.5, "mean_absolute_difference_in_changes_between_members_as_percent_of_their_mean_size": 11.4}, "CCSD(T) against ωB97M-V": {"on_each_member's_sign": {"agree": 6, "disagree": 0}, "on_each_pair's_order": {"agree": 15, "disagree": 0}, "mean_difference": 0.833, "mean_absolute_difference_as_percent_of_the_mean_size": 1.5, "mean_absolute_difference_in_changes_between_members_as_percent_of_their_mean_size": 14.1}}}, {"quantity": "the length of the bond that breaks, in Å", "methods_and_checks": ["Relaxed in PBE0-D3(BJ), in the DFT code. On 33 measured gas-phase bond lengths, PBE0-D3(BJ) is off by a mean of 0.009 Å (0.5%), and passes the marks that were set beforehand."], "members": [{"member": "Ti(SiH3)Cl3", "PBE0-D3(BJ)": 2.169}, {"member": "Zr(SiH3)Cl3", "PBE0-D3(BJ)": 2.315}, {"member": "Hf(SiH3)Cl3", "PBE0-D3(BJ)": 2.3}, {"member": "Si(SiH3)Cl3", "PBE0-D3(BJ)": 2.044}, {"member": "Ge(SiH3)Cl3", "PBE0-D3(BJ)": 2.142}, {"member": "Sn(SiH3)Cl3", "PBE0-D3(BJ)": 2.318}]}]}